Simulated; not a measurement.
{"property": "adsorption energy", "adsorbate": "GaMe3", "adsorbate_name": "trimethylgallium", "adsorbate_formula": "C3H9Ga", "surface": "bare monoclinic ZrO₂(001)", "series": ["Adsorption of GaMe3 on monoclinic ZrO₂(001), changing how the surface is ended"], "definition": "The energy of the slab with one adsorbate, less those of the relaxed clean slab and the free adsorbate, so that a negative one means binding. It has no zero-point, thermal or spin–orbit term.", "method": "Plane-wave PAW DFT, with a dipole correction and Gaussian smearing of 0.01 eV, extrapolated to none. r²SCAN+rVV10 relaxed the slabs at a cutoff of 570 eV with the Γ point. rev-vdW-DF2, RPBE-D3, HSE06-D3 and ωB97M-V are self-consistent single points on those structures, at 510 eV (570 for ωB97M-V). D3 is the dftd3 library's, with zero damping for RPBE and Becke–Johnson damping for HSE06. The free adsorbate is in a box, at Γ, relaxed from a conformer that the learned potential OrbMol chose. The DFT code's cutoffs are the middle of a smooth edge, and its single points have its search for lower electronic states. The slab's runs have no spin, and that with the adsorbate was tested for a magnetic state.", "slab": "The slab was cut from the bulk crystal, with 4 trilayers, of which the lowest is held. Its back is bare and relaxed. Its cell has 64 O and 32 Zr, and one adsorbate on one side, which is 0.93 per nm².", "search": "The learned potential PET-MAD with D3 and another learned potential proposed poses from 240 starts and 48 further moves. DFT took a few steps in 10 trials, and went on to relax 4. The search was for the whole molecule, and didn't look for its reactions, whose products may lie much lower. Starts were put in contact, so a barrier may lie between the gas and a structure here.", "known_errors": "Against 25 measured energies of small molecules on bare MgO, TiO₂ and ZnO, r²SCAN+rVV10 passed our check. It missed them by 0.12 eV on average (20% of their mean), always binding too strongly, and changes between like cases by 0.08 eV (23%). The other methods' errors in the energies were 9% in rev-vdW-DF2, 17% in RPBE-D3, 24% in HSE06-D3 and 19% in ωB97M-V. None of those adsorbates had Ga, so this case counts as unchecked. In 76 adsorptions of molecules on silicon and, less often, its oxide and nitride, mostly weak ones, the mean differences from our values corrected to CCSD(T) were 8% (0.05 eV) for r²SCAN+rVV10, 10% for rev-vdW-DF2, 12% for ωB97M-V, 15% for RPBE-D3 and 17% for HSE06-D3. In 70 random cases, two searches that were at least as thorough as this one differed by over 0.05 eV in five (by up to 1.2 eV, or about 50%), and in a sixth only one of them found a minimum with the molecule whole. So a lower structure is missed in a few per cent or more. In 25 cases, 1.3 to 2 times the area moved the energy by 0.02 eV on average (1%), and 0.19 at most. In 27 cases on nine crystalline faces, a slab half as thick again moved it by 0.01 eV on average (1%) and 0.08 at most, but on rutile TiO₂(110) the thickness moved it by up to 0.3 eV (12%).", "notes": ["The energies here count from a higher, metastable form."], "adsorption_energy_eV": {"r²SCAN+rVV10": -1.61, "rev-vdW-DF2": -1.21, "RPBE-D3": -1.08, "HSE06-D3": -1.72, "ωB97M-V": -1.61}, "agreement": "The 5 functionals agree on the sign. They span 0.64 eV, or 40% of r²SCAN+rVV10's value.", "log10_of_the_desorption_rate_per_s": {"about": "Only an estimate, which takes the binding energy for the barrier. Its prefactor of 1e16 per second is assumed, and could be off by two or three powers of ten. Each 0.1 eV of error in the energy is about another, and r²SCAN+rVV10 mostly binds too strongly, so the true rate is probably higher, and may lie outside the range. A reaction may come first.", "150 °C": {"r²SCAN+rVV10": -3, "range_over_the_functionals": [-4, 3]}, "300 °C": {"r²SCAN+rVV10": 2, "range_over_the_functionals": [1, 7]}}, "in_r²SCAN+rVV10": {"geometry": {"about": "A bond here is a distance within 0.4 Å of the sum of two covalent radii, or 0.3 Å with H.", "binding": "1 of its C is bonded to 1 Zr of the surface; its Ga is bonded to 1 O of the surface.", "bonds_to_the_surface": {"adsorbate C (which had bonds to 1 Ga and 3 H) to surface Zr (which had bonds to 5 O)": {"ang": [2.59], "bond_index_ICOBI": [0.29]}, "adsorbate Ga (which had bonds to 3 C) to surface O (which had bonds to 2 Zr)": {"ang": [1.96], "bond_index_ICOBI": [0.52]}}, "height_of_its_lowest_C_over_the_outermost_O_ang": 1.44, "its_most_changed_bonds_free_and_adsorbed_ang": {"Ga–C": [[1.96, 2.096], [1.96, 1.984], [1.96, 1.948]], "C–H": [[1.092, 1.104], [1.09, 1.098], [1.093, 1.089], [1.094, 1.097]]}, "angles_free_and_adsorbed_deg": {"at its bonded Ga": [[119.9, 120.0, 120.1], [105.5, 109.4, 126.0]]}, "largest_move_in_the_slab_but_for_H_ang": {"O": 0.25}, "shortest_distance_to_its_periodic_images_ang": 5.63}, "parts_of_the_energy_eV": {"straining_the_slab": 0.53, "straining_the_adsorbate": 0.84, "between_its_periodic_images_without_the_slab": 0.0, "joining_the_two_in_those_shapes": -2.98}, "rVV10's_term_within_the_whole_eV": -0.46, "bader_charges_e": {"net_on_the_adsorbate's_atoms": 0.01, "at_its_closest_bonds_before_and_after": {"adsorbate C (which had bonds to 1 Ga and 3 H)": [-0.41, -0.6], "surface Zr (which had bonds to 5 O)": [2.61, 2.59], "adsorbate Ga (which had bonds to 3 C)": [1.31, 1.41], "surface O (which had bonds to 2 Zr)": [-1.3, -1.34]}}, "dipole_of_the_free_adsorbate_debye": 0.0, "shift_of_the_vacuum_level_on_adsorption_eV": -0.23, "other_relaxed_structures": [{"binding": "1 of its C is bonded to 1 Zr of the surface; its Ga is bonded to 1 O of the surface.", "closest_bonds": ["adsorbate C (which had bonds to 1 Ga and 3 H) to surface Zr (which had bonds to 5 O), 2.56 Å", "adsorbate Ga (which had bonds to 3 C) to surface O (which had bonds to 2 Zr), 1.96 Å"], "energy_from_the_same_zero_eV": -1.56}], "structure": {"about": "In Å, from the slab's nearest atom, with z along the outward normal.", "cell_ang": [[10.255, 0.0, 0.0], [0.0, 10.464, 0.0], [0.0, 0.0, 31.0]], "adsorbate": ["Ga -0.53 0.36 1.85", "C -0.35 2.32 2.11", "H 0.69 2.58 2.27", "H -0.92 2.56 3.02", "H -0.76 3.00 1.36", "C -2.58 0.02 1.57", "H -2.86 0.32 2.59", "H -2.67 -1.06 1.52", "H -3.44 0.47 1.03", "C 0.20 -1.03 3.01", "H -0.08 -2.02 2.65", "H 1.29 -0.98 3.04", "H -0.17 -0.92 4.03"], "nearest_atoms_of_the_slab": ["O 0.00 0.00 0.00", "O -3.05 -2.82 0.23", "O -5.42 -0.03 -0.02", "Zr -1.88 1.36 -0.53", "O -3.09 2.73 0.25", "O 2.17 2.57 0.24", "O -0.24 5.22 0.00", "Zr -4.16 -1.38 -0.81", "O -0.53 2.56 -1.38", "Zr 0.93 3.83 -0.83", "O -2.60 -0.22 -1.66", "O 2.15 -2.71 0.25", "Zr 1.05 -1.45 -0.91", "Zr -1.75 -3.98 -0.67", "O -2.92 2.30 -2.33"]}}, "orbital_levels_from_the_vacuum_eV": {"about": "A thin slab's edges differ from a thick crystal's, and may be those of either face. An empty level within 1.2 eV of the vacuum is left out.", "r²SCAN+rVV10": {"clean_slab_over_the_whole_zone": {"highest_filled": -7.34, "lowest_empty": -3.36}, "free_adsorbate": {"highest_filled": -6.41}, "with_the_adsorbate_on_the_mesh": {"highest_filled": -6.49, "lowest_empty": -3.13, "shares_of_those_on_the_adsorbate": [0.79, 0.0]}}, "HSE06": {"clean_slab_over_the_whole_zone": {"highest_filled": -8.05, "lowest_empty": -2.99}, "free_adsorbate": {"highest_filled": -7.02}, "with_the_adsorbate_on_the_mesh": {"highest_filled": -7.05, "lowest_empty": -2.78, "shares_of_those_on_the_adsorbate": [0.82, 0.0]}}}, "runs_below": "They are those on the slab with its adsorbate, and any that ran out of memory. The references' had like inputs, and are left out with their warnings. The first steps were stopped after six on purpose, which the DFT code can call a failure.", "run_times": ["relaxations with a learned potential, and not DFT (109 atoms): 32 s on one shared H100.", "search for poses with the learned potential PET-MAD-S 1.6.0 and D3 (109 atoms): 824 s on 16 vCPUs (Intel Xeon).", "r²SCAN+rVV10 first steps from several poses in the DFT code, 3 runs (109 atoms): 201 to 490 s each on 8 vCPUs (Intel Xeon).", "r²SCAN+rVV10 relaxation, 4 runs (109 atoms): 71 to 214 s each on 8 vCPUs (AMD EPYC, Intel Xeon).", "r²SCAN+rVV10 single point, 2 runs (109 atoms): 191 to 510 s each on 8 vCPUs (AMD EPYC, Intel Xeon).", "rev-vdW-DF2 and RPBE single points (109 atoms): 67 s on 8 vCPUs (Intel Xeon).", "HSE06 single point (109 atoms): 420 s on 8 vCPUs (AMD EPYC).", "ωB97M-V single point (109 atoms): 1,575 s on 8 vCPUs (AMD EPYC)."]}